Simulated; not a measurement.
{"formula": "VMoGaC", "space_group": "P-6m2", "property": "plasma frequency and Fermi velocity", "method": {"name": "r²SCAN", "program": "The DFT code and BoltzTraP2 26.3.1", "known_error": "In our tests on 28 metals, its plasma frequencies missed the measured ones by 13% in the median and were mostly too high, most of all in the magnets Fe and FeSn, at 1.7 and 2.6 times the measured."}, "notes": ["BoltzTraP2 interpolated the bands from 236 irreducible k-points. The sums over the Fermi surface are at 300 K, without spin–orbit coupling. The plasma frequency is Drude's, unscreened. All electrons are taken to have one mean free path λ, which isn't calculated. Correlations that make electrons heavier are left out.", "These are the figures of the magnetic order that is given, and can change much with that order."], "caution": "The crystal's structure or ground state is in some doubt; see the notes after the results.", "values": {"plasma_frequency_eV": 3.96, "rms_fermi_velocity_1e5_m_per_s": 4.13, "resistivity_times_mean_free_path_1e-16_ohm_m2": 13.8, "lowest_plasma_frequency_eV": 1.51, "highest_plasma_frequency_eV": 4.73, "resistivity_times_mean_free_path_along_best_axis_1e-16_ohm_m2": 9.8, "resistivity_times_mean_free_path_along_worst_axis_1e-16_ohm_m2": 75.3}, "structure": {"cell": {"a": 2.991, "c": 12.908}, "sites": [["V", "2g", 0, 0, 0.3408], ["Mo", "2h", "1/3", "2/3", 0.1654], ["Ga", "1a", 0, 0, 0], ["Ga", "1d", "1/3", "2/3", 0.5], ["C", "2i", "2/3", "1/3", 0.2599]], "relaxed_in": "r²SCAN", "starting_structure": "a calculated one from the Open Quantum Materials Database"}, "ground_state": {"method": "r²SCAN", "program": "dft", "energy_above_hull_meV_per_atom": 34, "magnetic_order": "antiferromagnetic"}, "notes_on_the_results": {"notes": ["The plasma frequency is 4.73 eV in the ab plane and 1.51 along c, with a root mean square of 3.96. On their own k-mesh, these sums have 0.44 states per eV and atom at the Fermi level.", "The resistivity times λ is 9.80 × 10⁻¹⁶ Ω m² in the ab plane and 75.3 along c, with a harmonic mean of 13.8.", "The remaining notes are on the crystal's structure and ground state.", "DFT often gives a metal weak moments that the real one lacks, so this one's may not be real."]}, "run_times": {"this_property": ["r²SCAN single point with band energies, 3 runs (8 atoms, 1,156 k-points, spin-polarised): from 16 s (bands at 111 k-points) to 29 s (bands at 320 k-points) on 16 vCPUs (AMD EPYC), summing to 67 s.", "BoltzTraP2, band interpolation and Boltzmann transport, 2 runs (8 atoms, 12 bands): 11 s (236 irreducible k-points) and 13 s (111 irreducible k-points) on 4 vCPUs (Intel Xeon).", "Together these used 19 vCPU-minutes."]}}